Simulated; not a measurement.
{"material": "amorphous Si₃₇As₃₃Se₃₀", "nominal_atomic_percent": {"As": 33.0, "Se": 30.0, "Si": 37.0}, "how_its_cells_were_made": "A learned potential (a NEP) cooled 6 melts of about 100 atoms (starting temperature 1200 K) at 0.7 K/ps, under 0.3 GPa, and another, PET-MAD, annealed them. VASP, in r²SCAN+rVV10 without spin, then relaxed each glass's atoms and volume at 0 K. The melts were cooled under a load, which was chosen to bring six trial glasses near their measured densities. So fast a quench leaves more disorder than a real glass has, and the composition may really crystallise or unmix.", "cell": "Number 4 of 6. One cell's values scatter about the glass's.", "atoms_in_the_cell": {"As": 34, "Se": 31, "Si": 38}, "structure": {"method": "A learned potential's quench, last relaxed in r²SCAN+rVV10 by our DFT code.", "cubic_cell_side_angstrom": 13.954, "positions_angstrom": {"As": [[2.41, 5.5, 10.91], [6.97, 2.93, 5.39], [5.98, 1.71, 8.75], [0.54, 6.75, 9.79], [5.02, 5.87, 3.66], [13.72, 1.28, 8.22], [11.89, 4.67, 8.14], [12.71, 13.58, 1.98], [11.11, 8.97, 4.45], [10.49, 1.31, 9.75], [3.77, 0.74, 8.41], [9.9, 0.05, 13.59], [1.71, 12.19, 8.31], [0.63, 9.96, 7.95], [5.22, 10.1, 5.66], [9.8, 11.05, 2.6], [9.28, 7.49, 7.14], [10.13, 5.44, 4.03], [9.71, 1.73, 7.43], [0.96, 3.41, 7.94], [2.17, 8.61, 6.59], [7.29, 8.32, 3.45], [9.29, 4.07, 0.64], [8.26, 6.63, 11.5], [13.65, 3.18, 11.46], [3.13, 8.62, 3.17], [5.66, 5.71, 8.2], [1.57, 6.39, 7.51], [11.26, 6.79, 5.81], [6.62, 6.78, 5.3], [7.49, 1.61, 11.84], [7.56, 10.45, 4.66], [10.75, 8.16, 9.0], [4.14, 12.27, 8.95]], "Se": [[12.48, 2.76, 4.75], [6.59, 5.05, 1.97], [3.93, 9.09, 13.61], [3.49, 3.4, 6.16], [12.2, 13.32, 5.61], [1.04, 10.2, 11.62], [13.08, 13.13, 11.16], [3.85, 8.55, 9.64], [9.57, 0.81, 3.42], [7.08, 9.42, 8.8], [8.54, 12.36, 10.59], [1.83, 11.8, 1.2], [0.23, 10.58, 4.18], [6.75, 1.26, 1.47], [13.51, 4.07, 1.45], [2.54, 5.83, 1.03], [7.64, 10.16, 13.51], [4.61, 12.69, 12.73], [13.95, 6.51, 3.95], [10.24, 11.13, 7.52], [1.57, 0.82, 13.6], [3.83, 2.57, 2.73], [5.52, 11.61, 2.1], [10.1, 7.65, 1.02], [0.08, 8.22, 0.57], [11.43, 6.07, 11.94], [7.28, 12.97, 7.18], [11.06, 10.37, 12.76], [5.9, 6.59, 11.81], [4.31, 13.63, 5.22], [4.38, 3.51, 13.26]], "Si": [[9.49, 4.17, 7.51], [10.75, 5.92, 9.76], [5.15, 12.17, 6.8], [8.76, 8.65, 10.22], [5.48, 3.15, 1.27], [2.73, 13.74, 11.91], [11.54, 3.3, 0.57], [1.14, 8.46, 4.44], [4.29, 11.65, 4.06], [8.6, 4.77, 9.72], [1.22, 12.3, 10.68], [5.5, 3.49, 7.28], [5.47, 2.8, 11.29], [9.03, 10.42, 11.72], [12.03, 1.43, 6.58], [3.46, 6.36, 8.95], [9.39, 9.6, 6.0], [3.91, 11.28, 0.47], [6.22, 4.87, 10.34], [1.72, 3.32, 10.17], [10.3, 13.19, 1.88], [13.57, 1.02, 12.44], [0.37, 6.23, 1.68], [2.38, 8.12, 1.02], [8.28, 4.95, 5.48], [11.97, 1.06, 0.23], [9.25, 2.9, 10.95], [1.59, 8.89, 9.83], [3.46, 1.64, 10.6], [4.94, 3.67, 4.41], [8.23, 11.41, 8.56], [10.59, 4.01, 12.56], [8.42, 1.9, 0.05], [12.38, 2.7, 9.5], [9.69, 9.88, 0.61], [2.28, 10.82, 3.21], [9.56, 7.63, 3.26], [11.81, 0.75, 3.84]]}}, "density": {"method": "The volume that VASP's r²SCAN+rVV10 gave after the learned potential's quench.", "known_error": "It was about 4% under the measured density in 32 chalcogenide glasses and films.", "g_per_cm3": 3.71}, "thermal_conductivity": {"method": "Calculated by the harmonic theory of Allen and Feldman, in r²SCAN+rVV10 without spin, by our plane-wave PAW DFT code. That relaxed the cell's atoms again at its volume, to 0.003 eV/Å, and found its force constants by perturbation theory, at 300 eV and Γ. They were interpolated to 4×4×4 wavevectors. The long-ranged forces of the Born charges are left out in this cell, where the filled and empty levels at that k-point, which may be a defect's, lie within 0.5 eV, and the levels there are smeared by 0.05 eV. A mode's diffusivity sums its couplings to the others by the heat flux, and we gave that sum's delta function a Gaussian's standard deviation of 0.58 meV, which is four spacings of the lower half of the modes. The modes have Bose–Einstein statistics, and the structure is frozen at every temperature. Anharmonicity, the long free paths of sound waves, any electrons' heat and a film's interfaces are left out.", "known_error": "It usually reads low, and it failed its check on changes. For about 35 chalcogenide glasses and films at room temperature, it gave a median of about 0.75 of the measured value, and 0.6 to 1.15 for eight in ten. Most bulk selenides read about 0.7, as did Ge₂Sb₂Te₅, the best-measured film, while one laboratory's films and two Te-rich glasses mostly read high. It followed the changes among bulk Ge–Ga–Se glasses, but among like tellurides it did worse than assuming none. Other temperatures are unchecked, and many such glasses soften or crystallise below 600 K.", "at_300_k_w_per_m_k": 0.188, "along_x_y_and_z_at_300_k_w_per_m_k": [0.138, 0.185, 0.24], "by_temperature_w_per_m_k": {"100 K": 0.154, "150 K": 0.171, "200 K": 0.179, "250 K": 0.185, "300 K": 0.188, "400 K": 0.191, "500 K": 0.193, "600 K": 0.194}}, "run_times": ["r²SCAN+rVV10 relaxation, perturbation theory and Allen–Feldman sums in our DFT code (103 atoms): 760 s on 16 vCPUs (AMD EPYC)."]}